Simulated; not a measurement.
{"formula": "Ca2MnZrO6", "space_group": "P2_1/c", "property": "magnetic ordering temperature, exchange couplings and magnons", "method": {"name": "r²SCAN+U (U = 1.7 eV on Mn) fit to collinear orders' energies, with a classical Monte Carlo", "program": "The DFT code and UppASD 6.0.2", "known_error": "On oxides and fluorides with a U it was mostly too low, and came within a quarter of the measured ordering temperature for 7 of 9 in our first test but only 1 of 11 in a second, where it gave 0.1 to 2 times the measured one, and it was far too high for a ferromagnetic iodide."}, "notes": ["These values belong to the calculated collinear order, which may well not be the real one, and another order would have others.", "The couplings are from the energies of collinear orders, with the relaxed crystal held. 17 runs were made, in cells of up to 40 atoms. The k-meshes have 18 to 36 points.", "The model leaves out anisotropy, which can hold a collinear order against a small gain.", "The Curie–Weiss temperature is much rougher than an ordering temperature, and can have the wrong sign where couplings compete.", "A coupling's neighbours are the number of such pairs that an atom of its first site has, on average.", "With the same couplings, quantum spins S would have mean-field and Curie–Weiss temperatures (S + 1)/S times as large as these classical ones.", "With a U the couplings and magnons may still be too strong. Classical spins order too low, which can hide that in the temperature.", "The remaining notes are on the crystal's structure and ground state.", "In our tests on oxides, the gap in r²SCAN with a U missed measured ones by 0.5 eV on average, and was about as often too wide as too narrow.", "r²SCAN+U can choose the wrong magnetic order, or give one to a crystal that really has none."], "caution": "Some of these results are doubtful; see the notes after them.", "values": {"neel_temperature_K": null, "mean_field_temperature_K": null, "curie_weiss_temperature_K": -37, "model_keeps_the_order": false, "magnon_bandwidth_meV": null, "mean_spins_with_what_they_induce_μB": {"Mn": 3.0}, "chief_couplings": [{"pair": "Mn–Mn", "distance_Å": 5.43, "neighbours": 2, "spins": "parallel", "J_meV": -0.64}, {"pair": "Mn–Mn", "distance_Å": 5.46, "neighbours": 4, "spins": "opposed", "J_meV": -0.87}, {"pair": "Mn–Mn", "distance_Å": 5.48, "neighbours": 4, "spins": "opposed", "J_meV": -0.71}, {"pair": "Mn–Mn", "distance_Å": 5.53, "neighbours": 2, "spins": "parallel", "J_meV": -0.84}, {"pair": "Mn–Mn", "distance_Å": 7.75, "neighbours": 2, "spins": "parallel", "J_meV": -0.2}]}, "structure": {"cell": {"a": 5.425, "b": 5.532, "c": 9.414, "beta": 124.82}, "sites": [["Ca", "4e", 0.2381, 0.0454, 0.749], ["Mn", "2a", 0, 0, 0], ["Zr", "2d", 0.5, 0, 0.5], ["O", "4e", 0.1495, 0.2181, 0.4552], ["O", "4e", 0.2372, 0.6978, 0.4557], ["O", "4e", 0.3231, 0.0241, 0.2384]], "relaxed_in": "r²SCAN+U (U = 1.7 eV on Mn)", "starting_structure": "a calculated one from the Alexandria database"}, "ground_state": {"method": "r²SCAN+U", "program": "dft", "energy_above_hull_meV_per_atom": 3, "magnetic_order": "antiferromagnetic"}, "notes_on_the_results": {"notes": ["They are fitted to E = −Σ J e·e over pairs of unit vectors, so a positive J favours parallel spins. There are 6 couplings, out to 7.7 Å, which take in those of longer bonds. Of the couplings, 1 is too small to tell from none, and taken as none. The fit misses the energies by 0.03 meV per spin, where those energies span 6.3 meV per spin.", "All of one atom's couplings add up to: Mn +2.98 meV. In such a sum each counts as positive where it favours this order. In the model, parallel spins lie 6.3 meV per spin above this order, with the structure held.", "Cooled in UppASD, the model ends in a spiral or canted state, 0.13 meV per spin below this order. That gain is 7.8% of the cooled state's energy. In that state the Mn–Mn pairs at 5.46 Å that are opposed in this order have a mean cosine of −0.60, and the Mn–Mn pairs at 5.53 Å that are parallel in this order have a mean cosine of 0.00.", "In a classical Monte Carlo (UppASD) the cooled state orders at 5.0 K, against 13 K in mean field. Since that state isn't the collinear order that was calculated, neither of its temperatures is given as a value.", "The remaining notes are on the crystal's structure and ground state.", "In rougher runs, whose k-points may differ, another magnetic order has nearly the lowest one's energy, and a gap in r²SCAN+U that is about 0.3 eV wider."]}, "run_times": {"this_property": ["r²SCAN+U single point, 16 runs (spin-polarised): from 13 s (40 atoms, 24 k-points) to 34 s (40 atoms, 3×3×3 k-mesh) on 16 vCPUs (AMD EPYC), summing to 5.5 min.", "r²SCAN+U single point (20 atoms, 36 k-points, spin-polarised): 19 s on 4 vCPUs (AMD EPYC).", "UppASD, classical Heisenberg Monte Carlo temperature scan with the model's ground state (2 spins and 14 couplings per cell, supercells of some thousands of spins): 71 s on 16 vCPUs (AMD EPYC).", "Together these used 1.8 vCPU-hours."]}}